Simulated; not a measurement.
{"fragment": "CH3CHI", "formula": "C2H4I", "covered_by": "(MeCp)*, 3 in the cell, or 1.9 a nm²", "abbreviations": {"MeCp": "methylcyclopentadienyl, C6H7"}, "face": "Rh(111)", "about": "Part of a network of reactions for the thermal atomic layer deposition of Rh on itself. The slab was cut from the crystal at rev-vdW-DF2's lattice (a = 3.811 Å), and is 6.6 Å thick, with its lowest 50% of atoms held. In rev-vdW-DF2's tests of this slab with Cl, CO and an adatom, a finer k-mesh than the energies' moved an energy of adsorption by up to 0.01 eV (0.6%), a wider cell (where the site was the same) by 0.04 eV (2.1%), and more held layers by 0.06 eV (3.0%), where the percentages are of those energies' mean size. The clean slab has no moment in rev-vdW-DF2, but r²SCAN+rVV10 has a magnetic state that is 3 meV an atom lower, which isn't used.", "method": "Plane-wave PAW DFT in our DFT code. rev-vdW-DF2 made the structures and vibrations, from starts that learned potentials proposed, and r²SCAN+rVV10, optB88-vdW and RPBE are single points on those structures. optB88-vdW is close kin to rev-vdW-DF2, so their agreement shows little. RPBE has no dispersion, so it binds large fragments too weakly, to the slab and to each other. A star marks what is adsorbed. Energies are electronic, with no zero-point energy unless they say so. PET-MAD ran with D3 dispersion. The slab is Rh100, with its lowest 50 atoms held, in a cell of 1.57 nm² by 25 Å, with a dipole correction. Its k-mesh is 2×2 shifted for structures and 3×3 for energies, which are extrapolated from a Gaussian smearing of 0.2 eV. Each energy had a search for lower electronic states. rev-vdW-DF2's also tested for a magnet, and the other methods have spin only where it found one. In a bond or a structure the slab's atoms are marked (s) and the layer's (l), and z is from the slab's highest atom under the layer alone. Atoms count as bonded within 1.22 times the sum of their covalent radii plus 0.1 Å, and hollows of different stacking aren't told apart. Wavenumbers are with the slab held still, so by the reduced mass the stretch of a bond to one of its atoms is too low, by up to about half where that atom is much the lighter. The layer is held still too, so the stretch of a heavy atom's bond to one of its light atoms can be several times too low. The layer's copies are spectators, and whatever the equation names is added to them. Every structure has that same count, which stay whole on the slab but are arranged anew, and its energy is taken against the layer alone, as its own search arranged it, which needn't be the lowest way. What is added can squeeze the spectators into the rest of a small cell, which can cost more than on a wide face at this coverage. Only a metal atom that is added, bare or in a complex, may bond to spectators, and not if one of its ligands is their like. Any other bond to one counts as another species, and so as another step. Whether such a layer would form, or last at a process's temperature, isn't tested here.", "the_layer_alone_in_rev-vdW-DF2": {"copies_by_their_bonds": {"C to 1 Rh (×5)": 3}}, "known_errors": ["Against 9 binding energies of H, O and small molecules on Ru, Rh and Ir, derived from measurements, the mean absolute error was 0.33 eV (29% of the mean size) in rev-vdW-DF2, 0.49 (43%) in r²SCAN+rVV10, 0.33 (29%) in optB88-vdW and 0.29 (25%) in RPBE. In rev-vdW-DF2, all of them were too strong. RPBE's error is mostly that of NH₃ and two alkanes, which it binds too weakly or not at all. In rev-vdW-DF2, 7 differences between them of over 0.2 eV (0.61 on average) were 25% off, and 100% had the right sign. So rev-vdW-DF2 missed our pass mark (0.2 eV and 25%, with differences under 50% off and 85% right in sign). Trends between faces are barely tested. No measured case had a halogen, a precursor or a large ligand, or was on Mo or a compound.", "That check is of clean faces. Among spectators only two values were checked, water's binding among O on Ru and CO's barrier to burning among O on Rh (with 0.44 of a layer, against the measured 0.5), and the mean absolute error was 0.18 eV (20% of the mean size) in rev-vdW-DF2, 0.33 (37%) in r²SCAN+rVV10, 0.18 (21%) in optB88-vdW and 0.27 (30%) in RPBE. These are too few for a pass.", "A lower arrangement may exist. A fragment that is no step's reactant has seldom had such a start.", "Of 161 random states and tops on covered faces, a search twice as long from another seed found one lower by over 0.1 eV for 29 (18%), by 1.12 eV at most, and only a higher one for 25. It found one for 1 of the 2 that had none.", "In 14 random cases with no spin in the narrower cells, VASP's r²SCAN+rVV10 gave the saddles' heights over their two ends within 0.008 eV of this program's on average (1.0% of their mean size), and 0.04 eV at worst."], "search": "The learned potential PET-MAD relaxed 56 starts, and then 32 changes to the lowest. Some were set aside, as it broke up (45 starts); a spectator broke up (3 starts); it bonded to a spectator (3 starts). Another learned potential relaxed the lowest again. DFT relaxed 4 of the proposed structures.", "reaction": "2 CH4(g) + HI(g) → CH3CHI* + 2.5 H2(g)", "its_energy_eV": {"covered": {"rev-vdW-DF2": 1.13, "r²SCAN+rVV10": 1.08, "optB88-vdW": 1.11, "RPBE": 2.86, "range": "1.78 eV, 115% of their mean size (0.05 eV without RPBE)", "signs": "agree"}}, "in_rev-vdW-DF2": {"bonded": "C to 1 Rh; I to 3 Rh", "bonds_to_the_slab_Å": {"C5–Rh(s)": [2.02], "I7–Rh(s)": [2.73, 2.74, 3.05]}, "own_bonds_Å": {"C1–H2": 1.11, "C1–H3": 1.1, "C1–H4": 1.11, "C1–C5": 1.51, "C5–H6": 1.1, "C5–I7": 2.28}, "bader_charge_e": -0.04, "bader_charges_e": {"C1": 0.01, "H2": 0.01, "H3": 0.01, "H4": -0.01, "C5": -0.22, "H6": 0.03, "I7": 0.12}, "work_function_eV": {"the_layer_alone": 3.85, "with_it": 3.71}, "wavenumbers_cm-1": "62 74 98 124 193 245 293 314 460 883 920 979 1034 1215 1329 1397 1403 2869 2930 2942 3023", "to_the_nearest_spectators_Å": ["I7–H(l) 2.69", "I7–H(l) 2.84", "I7–H(l) 2.94"], "structure_Å": "C1 0.00 0.00 2.65; H2 0.95 -0.56 2.53; H3 0.18 1.02 2.27; H4 -0.23 0.04 3.73; C5 -1.06 -0.74 1.87; H6 -1.26 -1.72 2.32; I7 -3.08 0.26 2.19; Rh(s) -1.35 -0.69 -0.13; Rh(s) -4.13 -0.70 -0.13; Rh(s) -2.77 1.64 -0.16; H(l) -5.50 -0.05 3.31; H(l) -3.81 2.99 2.46; H(l) -2.90 -2.66 2.46"}, "notes": ["So that value says nothing of the layer's effect, and isn't given."], "doubts": ["Some of these results are doubtful; see the notes after them."], "notes_on_the_results": {"doubts": ["In rev-vdW-DF2 2 of 4 starts of CH3CHI* didn't stay as they were. The lowest of those became CH3CH* + I*, 1.46 eV below the given state, which may be short-lived."]}, "run_times": ["a search for a fragment's layers with the learned potential PET-MAD (191 atoms): 3,828 s on 16 vCPUs (AMD EPYC).", "anneals by molecular dynamics, and relaxations with a learned potential, and not DFT (139 atoms): 109 s on one shared H100.", "relaxations with a learned potential, and not DFT, 2 runs (139 to 146 atoms): 2 to 3 s each on one shared H100.", "rev-vdW-DF2 relaxation of a slab in our DFT code, 8 runs (139 to 146 atoms): 261 to 1,059 s each on 16 vCPUs (AMD EPYC, Intel Xeon).", "a run of our DFT code that needed more memory (139 atoms): 1,418 s on 16 vCPUs (AMD EPYC).", "rev-vdW-DF2 single point on a slab in our DFT code, with a search for lower electronic states (139 atoms): 635 s on 32 vCPUs (AMD EPYC).", "a search for a fragment's poses with the learned potential PET-MAD (107 atoms): 432 s on 16 vCPUs (AMD EPYC).", "a search for a fragment's poses among spectators with the learned potential PET-MAD (146 atoms): 789 s on 16 vCPUs (Intel Xeon).", "rev-vdW-DF2 single point on a slab in our DFT code, with a search for lower electronic states, 3 runs (139 to 146 atoms): 92 to 2,360 s each on 16 vCPUs (AMD EPYC, Intel Xeon).", "r²SCAN+rVV10 single point on a slab in our DFT code, with a search for lower electronic states, 2 runs (139 to 146 atoms): 594 to 1,041 s each on 16 vCPUs (Intel Xeon).", "optB88-vdW single point on a slab in our DFT code, with a search for lower electronic states, 2 runs (139 to 146 atoms): 139 to 456 s each on 16 vCPUs (Intel Xeon).", "RPBE single point on a slab in our DFT code, with a search for lower electronic states, 2 runs (139 to 146 atoms): 117 to 165 s each on 16 vCPUs (AMD EPYC, Intel Xeon).", "rev-vdW-DF2 force constants of an adsorbate by finite differences in our DFT code, 2 runs (146 atoms): 993 to 1,777 s each on 16 vCPUs (Intel Xeon)."]}